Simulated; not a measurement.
{"formula": "Co(O2)F4", "space_group": "P-1", "property": "relaxed structure and formation energy", "method": {"name": "r²SCAN+U+rVV10 (U = 2.3 eV on Co)", "program": "dft", "known_error": "On oxides and halides with a U in our tests, it missed measured formation enthalpies by 0.03 eV per atom and volumes by 2% on average; but in 131 F-rich crystals, r²SCAN+rVV10, mostly without a U, made every volume smaller than the measured one, by 6% on average. Its competing phases and elements may have used any of our builds. Put on one zero, their energies agreed within 0.13 meV per atom in nine of ten, but about one magnetic run in fifty ended in another state."}, "notes": ["The hull is built from a list of measured and predicted phases of these elements, in the same method. Most of those were relaxed by a learned potential and then loosely by DFT, which in a few left the potential's cell as it was.", "The energies of the metals with a U, and of O₂, F₂ and Cl₂, each have a shift that is fitted to measured formation enthalpies.", "In our tests on fluorides of Cr and Co, the method favoured the metal's higher valence by about 0.2 eV per metal atom, which bears on the energy above the hull.", "A label such as F1 counts that element's sites, in the structure's order.", "The formation energy is relative to Co's fitted energy, O₂'s fitted energy and F₂'s fitted energy.", "Our list of phases has no other structure of this formula, so none was compared.", "r²SCAN+U+rVV10 can choose the wrong magnetic order, or give one to a crystal that really has none."], "caution": "Some of these results are doubtful; see the notes after them.", "values": {"formation_energy_eV_per_atom": -1.252, "energy_above_hull_meV_per_atom": 0, "band_gap_eV": 0.0, "states_at_fermi_level_per_eV_per_atom": 0.19, "unenhanced_sommerfeld_coefficient_mJ_per_K2_per_mol_of_atoms": 0.46, "density_g_per_cm3": 3.22, "volume_Å3_per_atom": 12.3, "magnetic_order": "antiferromagnetic", "kind_of_order_is_decided_in_this_method": false, "net_moment_μB_per_formula_unit": 0.0, "dimensions_of_bonding": 1, "is_polar": false, "nearest_neighbours_Å": {"O–O": 1.16, "Co–F": 1.76}, "neighbours": {"Co": "6 F (2 at 1.76, 2 at 1.95 and 2 at 1.96 Å) [CoF₆ octahedron, uneven bonds, angles 80 to 100°]", "O": "1 O at 1.16 Å", "F1": "1 Co at 1.76 Å", "F2": "2 Co at 1.95 and 1.96 Å (100° apart)"}, "shortest_distances_of_other_pairs_Å": {"Co–Co": 3.0}, "lowest_mixture_of_other_formulas": [{"formula": "(O2)CoF6", "space_group": "P-1", "share_of_atoms": 0.429, "formation_energy_eV_per_atom": -1.013, "structure_is_by_analogy": true}, {"formula": "CoF3", "space_group": "C2/c", "share_of_atoms": 0.381, "formation_energy_eV_per_atom": -2.114}, {"formula": "O2", "share_of_atoms": 0.191}], "energy_above_that_mixture_meV_per_atom": -12}, "structure": {"cell": {"a": 3.004, "b": 4.834, "c": 6.182, "alpha": 90.49, "beta": 96.51, "gamma": 104.91}, "sites": [["Co", "1a", 0, 0, 0], ["O", "2i", 0.4122, 0.3828, 0.4696], ["F", "2i", 0.0024, 0.1494, 0.7422], ["F", "2i", 0.3746, 0.7539, 0.9088]], "relaxed_in": "r²SCAN+U+rVV10 (U = 2.3 eV on Co)", "before_relaxation": {"source": "a calculated one from the Alexandria database", "space_group": "P-1", "cell": {"a": 3.112, "b": 5.093, "c": 6.049, "alpha": 92, "beta": 91.93, "gamma": 99.5}, "sites": [["Co", "1a", 0, 0, 0], ["O", "2i", 0.4204, 0.3878, 0.4795], ["F", "2i", 0.0289, 0.1903, 0.7547], ["F", "2i", 0.4349, 0.7866, 0.8797]]}}, "notes_on_the_results": {"notes": ["DFT reaches this structure both by itself and after a learned potential has taken the relaxation's first steps. No distortion of lower symmetry was looked for, except any that an order of spins or orbitals brings, so the crystal may be unstable against one.", "The states at the Fermi level are averaged over about 0.1 eV. Its bands overlap so little that this average may be what gives it most of them, so they and the Sommerfeld coefficient are only rough.", "Through its 6 F, Co shares edges with 2 Co. That count leaves out O.", "The strongest bonds, judged by their lengths, form chains and separate O₂ groups, and the shortest contact between those is O–F at 2.33 Å.", "The magnetic order is undecided, since the lowest states are too close to rank with confidence.", "Occupations of the d shells' natural orbitals, out of 1 for each spin, with U = 2.3 eV on Co: Co, majority 1.00, 0.99 × 3, 0.87 and minority 0.98, 0.36, 0.19, 0.18, 0.16.", "The electrons with a U may settle in several states, and this is the lowest that a search found in this cell.", "It has no gap, as the valence and conduction bands overlap, by at least 0.08 eV. The crystal's O₂ or O₃ groups have unpaired electrons, which r²SCAN+U+rVV10 spreads into a band. The superoxides of K, Rb and Cs are really insulators (Kováčik et al., 2012, arXiv:1206.1423), and this crystal may well be one too."]}, "run_times": {"relaxation_and_ground_state": ["The learned potential PET-OMat, first guess at the structure, which DFT may not use (7 atoms): 10 s on 4 vCPUs (AMD EPYC).", "r²SCAN+U+rVV10 single point, 8 runs: from 8 s (7 atoms, 240 k-points, light settings) to 15 s (7 atoms, 96 k-points, spin-polarised) on 4 vCPUs (AMD EPYC), summing to 94 s.", "r²SCAN+U+rVV10 single point, 35 runs (spin-polarised): from 7 s (7 atoms, 216 k-points, light settings) to 27 s (28 atoms, 96 k-points, light settings) on 16 vCPUs (AMD EPYC), summing to 7.2 min.", "r²SCAN+U+rVV10 search for the lowest filling of the orbitals, 4 runs (spin-polarised, light settings): from 22 s (7 atoms, 32 k-points) to 90 s (7 atoms, 36 k-points) on 4 vCPUs (AMD EPYC), summing to 2.9 min.", "r²SCAN+U+rVV10 relaxation, 16 runs (spin-polarised): from 8 s (7 atoms, 112 k-points, 2 steps) to 6.0 min (28 atoms, 360 k-points, 11 steps) on 16 vCPUs (AMD EPYC), summing to 19 min.", "r²SCAN+U+rVV10 single point with band energies, 3 runs (14 atoms, 720 k-points, spin-polarised): from 36 s (bands at 15 k-points) to 66 s (bands at 664 k-points) on 16 vCPUs (AMD EPYC), summing to 2.4 min.", "Together these used 7.9 vCPU-hours."]}}